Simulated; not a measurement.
{"formula": "K3DyBi2Se6", "space_group": "C2/m", "property": "orbital make-up of the electronic states", "method": {"name": "r²SCAN+rVV10, with Löwdin's projections of the states", "program": "our DFT code", "known_error": "In our tests on 61 crystals, our DFT code and VASP agreed within 0.05 eV on a centre and 1 point on a share nine times in ten, but another choice of orbitals often changes a share by 10 to 60% of itself, and typically moves a centre by 0.1 eV, or by 0.3 for an early metal's d and 0.7 for a metal's p."}, "notes": ["Our DFT code projects the states on free atoms' orbitals, made orthogonal by Löwdin's method, and our own script averages over energy, so counts and shares are approximate.", "A shell's centre is the mean energy of the middle 80% of its filled states, over all its element's atoms, and its marks are the means around their 10% and 90% points. Its count includes its share of the bonds, so a formally empty shell has one too.", "Energies are from the valence-band top, and states are counted down to −17 eV. A shell may have gaps between its marks, so its centre is a mean and needn't be a level. Weight in a distant band can pull a mark far out, and the centre too.", "The shares of the highest filled and the lowest empty state are means over any states that are degenerate with them. Those within 0.3 eV can differ, since a flatter band nearby can outweigh that state.", "The rest of the states lies in shells that aren't named, such as most elements' outer s, or in no orbital, as between the atoms. Most metals' empty p shells aren't projected on, so their neighbours' counts and shares take in part of that weight.", "The d shell of Dy is wide enough to take in part of the neighbours' states, so its weight in the filled states can be too high.", "These states are calculated without spin–orbit coupling, which would split Bi 6p and Se 4p.", "The remaining notes are on the crystal's structure and ground state.", "Dy is calculated as trivalent, with its 4f electrons held in the core, so their moment and levels are left out. Its PAW file is pslibrary's, regenerated with an added f projector that was set by agreement with VASP.", "Without spin–orbit coupling, the gap in r²SCAN+rVV10 of a compound of Pb, Bi or Po can be far wider than the real one, as it is in PbTe and Bi₂Te₃.", "With spin–orbit coupling a gap in r²SCAN+rVV10 is usually too narrow, so it needn't be nearer the real one than the gap without.", "The ground state's values with spin–orbit coupling are our DFT code's without it, plus the changes that VASP finds in r²SCAN, since our DFT code can't add it with our PAW files that hold 4f electrons in the core."], "caution": "The crystal's structure or ground state is in some doubt; see the notes after the results.", "structure": {"cell": {"a": 7.341, "b": 12.713, "c": 7.959, "beta": 107.89}, "sites": [["K", "2a", 0, 0, 0], ["K", "4g", 0, 0.3302, 0], ["Dy", "2d", 0, 0.5, 0.5], ["Bi", "4h", 0, 0.1663, 0.5], ["Se", "4i", 0.2451, 0, 0.7132], ["Se", "8j", 0.2337, 0.337, 0.712]], "relaxed_in": "r²SCAN+rVV10", "starting_structure": "a calculated one from the Alexandria database"}, "values": {"filled_shells": {"K 3p": {"electrons_per_atom": 6.0, "centre_eV": -13.23, "lower_mark_eV": -13.4, "upper_mark_eV": -12.9}, "Dy 5d": {"electrons_per_atom": 1.8, "centre_eV": null, "lower_mark_eV": null, "upper_mark_eV": -0.7}, "Bi 6s": {"electrons_per_atom": 2.0, "centre_eV": -9.72, "lower_mark_eV": -12.8, "upper_mark_eV": -3.0}, "Bi 6p": {"electrons_per_atom": 2.2, "centre_eV": null, "lower_mark_eV": null, "upper_mark_eV": -2.0}, "Se 4p": {"electrons_per_atom": 4.9, "centre_eV": -1.55, "lower_mark_eV": -3.3, "upper_mark_eV": -0.5}}, "shares_within_0.3_eV_of_the_valence_band_top_percent": {"Se 4p": 84, "Bi 6s": 11, "Dy 5d": 3, "Bi 6p": 1, "the rest": 2}, "shares_within_0.3_eV_of_the_conduction_band_bottom_percent": {"Bi 6p": 58, "Se 4p": 21, "Dy 5d": 1, "the rest": 20}, "shares_of_the_highest_filled_state_percent": {"Se 4p": 86, "Bi 6s": 12, "the rest": 2}, "shares_of_the_lowest_empty_state_percent": {"Bi 6p": 56, "Se 4p": 19, "the rest": 25}}, "ground_state": {"method": "r²SCAN+rVV10", "program": "our DFT code", "energy_above_hull_meV_per_atom": 0, "magnetic_order_without_4f_moments": "none"}, "notes_on_the_results": {"notes": ["Part of Dy 5d lies far down, among the s bands, which pull its lower mark down to −11.6 eV, and can pull its centre too, which comes out at −2.80 eV, so neither is given as a value.", "Part of Bi 6p lies far down, among the s bands, which pull its lower mark down to −10.0 eV, and can pull its centre too, which comes out at −3.47 eV, so neither is given as a value.", "The highest energy at which K 3p holds most of the states is −13.02 eV, with no empty range between that and the next filled states.", "The remaining notes are on the crystal's structure and ground state.", "The ground state's band edges weren't searched for again with spin–orbit coupling, so its gap with that may be too wide."]}, "run_times": {"this_property": ["Our DFT code, r²SCAN+rVV10 single point with density of states (12 atoms, 4×4×4 k-mesh, 648-point k-mesh for the density of states): 73 s on 16 vCPUs (Intel Xeon)."]}}